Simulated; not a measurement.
{"formula": "Co3Ge", "space_group": "P6_3/mmc", "property": "optical response and colour of a metal", "method": {"name": "r²SCAN", "program": "dft", "known_error": "In our tests on 21 metals, its reflectance near 633 nm missed the measured one by 4 percentage points in the median, but by 19 to 28 in copper, TiN and AuAl₂, and in an earlier test by 38 in VN."}, "notes": ["The spectrum is that of independent particles, without local fields or spin–orbit coupling. The free electrons' damping isn't calculated, but taken as 0.1 eV. The transitions between bands are smeared by 0.1 eV, and their lifetimes, which would smooth peaks and dips, are left out.", "A reflectance is a flat surface's at normal incidence, and the colour is that of its mirror reflection in daylight. They and ε are means over polarisations. The film is free-standing and has that mean ε, and the sunlight is AM1.5G. The sphere is far smaller than the wavelength, and a value for a range is a mean over photon energy.", "These are the figures of the magnetic order that is given, and can change much with that order. The plasma energy and colour can be far off if the moments are false.", "The lowest plasmon is taken as the first energy at which ε₁ rises through zero with an ε₂ under 2, or under 5 if that zero is sharp. The strongest peak of energy loss can lie far higher. Over 8 eV ε₁ often grazes zero, so the plasmon can be many eV wide, and another zero could have counted. Its energy hasn't been tested against measurement.", "The remaining notes are on the crystal's structure and ground state.", "r²SCAN puts the magnetic metals Cr, Fe and Co too low in energy beside many of their compounds, so one that has been made can seem unstable, most of all where that element is among its competing phases.", "r²SCAN can give a metal moments that are too large, or that the real one lacks, and can choose the wrong order."], "caution": "The crystal's structure or ground state is in some doubt; see the notes after the results.", "values": {"unscreened_plasma_energy_of_free_electrons_eV": 5.02, "least_unscreened_plasma_energy_over_polarisations_eV": 4.52, "polarisation_of_plasmon_and_onset": "along c", "lowest_plasmon_eV": 19.04, "interband_onset_eV": null, "reflectance_percent": {"450 nm": 58, "550 nm": 61, "633 nm": 63, "650 nm": 63}, "permittivity_at_633_nm": {"ε1": -6.4, "ε2": 23}, "interband_ε2": {"0.5 eV": 69, "0.75 eV": 65, "1 eV": 41, "1.25 eV": 29, "1.5 eV": 23, "2 eV": 23, "3 eV": 11, "5 eV": 7.4}, "plasmonic_quality_−ε1/ε2_at_633_nm": 0.27, "colour_CIELAB": {"L*": 82, "a*": 1, "b*": 3, "C*": 3}, "sunlight_absorbed_by_an_opaque_piece_percent": 35, "daylight_through_a_10_nm_film_percent": 21, "width_of_hyperbolic_range_eV": 0.0, "absorption_of_a_small_sphere_in_water_um2_per_um3": {"400 to 700 nm": 16, "700 to 1350 nm": 4.6}, "mean_interband_ε2_from_800_to_2500_nm": 45}, "structure": {"cell": {"a": 5.019, "c": 4.137}, "sites": [["Co", "6h", 0.8337, 0.6674, 0.25], ["Ge", "2c", "1/3", "2/3", 0.25]], "relaxed_in": "r²SCAN", "starting_structure": "a calculated one from the Open Quantum Materials Database"}, "ground_state": {"method": "r²SCAN", "program": "dft", "energy_above_hull_meV_per_atom": 117, "magnetic_order": "ferromagnetic", "kind_of_order_is_decided_in_this_method": false}, "notes_on_the_results": {"notes": ["The free electrons' plasma energy is 5.02 eV (4.5 across c and 5.9 along c). The plasmon is given for light polarised along c, where the crystal conducts best. That polarisation's ε₁ first rises through zero at 3.82 eV, but with an ε₂ of 7.6 that is too damped to count as a plasmon. The lowest zero that is sharp, or has little loss, is the plasmon at 19.04 eV.", "Up to 8 eV, the mean ε₂ of the transitions between bands has a local peak of 8.7 at 6.3 eV. For light polarised along c, the ε₂ of the transitions between bands is already over 1 at 0.3 eV, the lowest energy that is looked at, so no onset is given. A clear window, in which it stays under 1 just above the plasmon, is looked for only where the plasmon lies under 5 eV.", "At 633 nm, depending on the polarisation, it reflects 61% across c and 66% along c, a contrast of 5 points.", "The absorption of a small sphere of it in water has no strong, clear peak between 0.5 and 5 eV, but rises to 51 μm² per μm³ by 5 eV. The sphere's plasmon needs ε₁ near −3.5 and a small ε₂.", "From 3.82 eV to 4.17 eV, ε₁ is negative for one polarisation and positive for another, and that is the widest of several such stretches. But to count as hyperbolic it has to be larger in size than ε₂ in both, and no such range is 0.05 eV wide. Within that stretch it comes nearest at 3.96 eV, where ε is −1.1 + 6.6i across c and 1.4 + 7.7i along c.", "The remaining notes are on the crystal's structure and ground state.", "Another structure of this formula, one built by analogy with a form of Fe₃Ge, in space group Fm-3m, lies 83 meV per atom below the crystal.", "The magnetic order is undecided, since the lowest states are too close to rank with confidence."]}, "run_times": {"this_property": ["r²SCAN single point with independent-particle optics (8 atoms, 1,200 k-points, 133 bands, k·p interpolation between the k-points, spin-polarised): 2.2 min on 4 vCPUs (AMD EPYC)."]}}